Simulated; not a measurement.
{"subject": "Segregation of Sn in place of Al to the Σ3 (111)[1-10] symmetric tilt boundary of IrAl (CsCl type)", "series": ["Guests in place of Al at the Σ3 (111)[1-10] symmetric tilt boundary of IrAl (CsCl type), in which the guest changes", "Sn in place of Al at the grain boundaries of IrAl (CsCl type), in which the boundary changes"], "method": "Plane-wave PAW r²SCAN, at a cutoff of 570 eV, with no spin–orbit coupling, zero-point energy or entropy. The periodic cell has 128 sites and one guest for every 0.62 nm² of the boundary, 8.5 Å from its images. Its size is fixed, and its second boundary, whose atoms are held, is 14.5 Å away. The learned potential PET-MAD proposed forms at the boundary from 20 starts. r²SCAN relaxed 2 of those forms, mostly the likeliest to be lowest. The perfect crystal, in a cell of 128 sites, was searched likewise. Throughout, the perfect crystal included, the guest replaces one Al atom. It may prefer another sort of site, which isn't compared here. A guest beside a vacancy wasn't tried, and a large one may lie lower there. Relaxations ran to 0.015 eV/Å, looser than the program's default, on 6 k-points with a Gaussian smearing of 0.25 eV. Each energy is a single point on 32 k-points, at a smearing of 0.15 eV, with a search for lower electronic states, extrapolated to no smearing. In those the program solves a few k-points and interpolates to the rest, which isn't its default, and the search's trials take a coarser mesh. The other cells' meshes are about as dense. The other methods are such single points on r²SCAN's lowest structures, scaled to their own volume of IrAl: PBEsol (330 eV, lengths × 0.9984) and RPBE (330 eV, lengths × 1.0128). Neighbours are an element's atoms up to 1.25 times as far as its nearest. A segregation energy is a form's energy less that of the guest's lowest form in the perfect crystal, so a negative one means that the boundary binds it. Whether the guest would dissolve or precipitate isn't tested.", "known_errors": "In our tests on 6 cases in conducting compounds, twice the area moved the lowest segregation energy by 0.03 eV on average (3% of the mean size, and at most 0.05 eV), and the change in the work of separation by 0.02 eV on average (2% of the mean size, and at most 0.03 eV). Harder searches on other potentials found a form over 0.05 eV lower, in the bulk or at the boundary, in 1 of 20 random cases, and on the faces in 1 of 20. The wider cells were of NiAl, RuAl and TiN, the searches were in those, ZrN and TaN, and neither had a silicide or an antisite. Perfect IrAl is barely stable against vacancies, and in r²SCAN slightly unstable. ", "lab_check": "Too few measurements could be compared to pass or fail our segregation energies in conducting compounds. Against the only one, a loosely measured free energy in NiAl, r²SCAN bound the guest too strongly, by 438% of the measured size.", "clean_boundary": {"method": "r²SCAN", "crystal": "CsCl type", "sigma": 3, "disorientation_deg": 60.0, "energy_J_m2": 1.556, "excess_volume_A": 0.63, "work_of_separation_J_m2": 3.53, "roomiest_hole_radius_A": 2.11, "roomiest_hole_radius_in_the_bulk_A": 1.67, "repeat_in_coincidence_cells": 1, "found_by": "A search of 949 trials on interatomic potentials, ranked by the learned PET-MAD, varied the grains' slide, the boundary's number of atoms and its repeat, at the crystal's composition. r²SCAN relaxed the lowest candidates, and this is the lowest of those that ended soundly, or the simplest that ties with it."}, "in_the_perfect_crystal": [{"form": "in place of Al", "r²SCAN": {"site_without_the_guest": {"neighbours": "8 Ir at a mean 2.59 Å and 6 Al at a mean 2.99 Å", "Voronoi_volume_A3": 13.4}, "guest_to_neighbours_A": {"Ir": [2.65, 2.65, 2.65, 2.65, 2.65, 2.65, 2.65, 2.65], "Al": [3.03, 3.03, 3.03, 3.03, 3.03, 3.03]}, "guest_Voronoi_volume_A3": 14.2, "largest_move_of_the_host_A": 0.06, "guest_Bader_charge_e": 1.09}}], "at_the_boundary": [{"form": "in place of Al, on the plane (the roomiest site)", "such_places_per_nm2": 6.44, "r²SCAN": {"site_without_the_guest": {"neighbours": "8 Ir at a mean 2.81 Å and 6 Al at a mean 3.13 Å", "Voronoi_volume_A3": 17.4}, "guest_to_neighbours_A": {"Ir": [2.79, 2.79, 2.79, 2.79, 2.79, 2.8, 3.02, 3.02], "Al": [3.18, 3.18, 3.18, 3.18, 3.18, 3.18]}, "guest_Voronoi_volume_A3": 18.2, "largest_move_of_the_host_A": 0.05, "guest_Bader_charge_e": 0.89, "segregation_energy_eV": -2.63}}, {"form": "in place of Al, 2.0 Å from the plane (the tightest site)", "such_places_per_nm2": 12.88, "r²SCAN": {"site_without_the_guest": {"neighbours": "7 Ir at a mean 2.61 Å and 6 Al at a mean 3.09 Å", "Voronoi_volume_A3": 15.2}, "guest_to_neighbours_A": {"Ir": [2.58, 2.58, 2.58, 2.77, 2.77, 2.77, 2.94], "Al": [3.14, 3.14, 3.15, 3.21, 3.21, 3.21, 3.74]}, "guest_Voronoi_volume_A3": 16.8, "largest_move_of_the_host_A": 0.15, "guest_Bader_charge_e": 0.93, "segregation_energy_eV": -1.74}}], "lowest_form": {"segregation_energy_eV": {"r²SCAN": -2.63, "PBEsol": -2.43, "RPBE": -2.37}, "agreement": "The methods agree on the sign. In r²SCAN, PBEsol and RPBE the boundary binds the guest. They span 0.26 eV, or 10% of the largest."}, "cohesion": {"method": "The cell is parted at the weakest cut that was found for the clean boundary (others may be as weak) by 13 Å of vacuum, with a dipole correction, and relaxed. The change in the work of separation is the guest's energy on the faces less that in its lowest form at the boundary (Rice and Wang's measure), so a positive one strengthens it and a negative one embrittles it. This is ideal brittle parting, with no plasticity, and it matters only as far as the guest gathers there. r²SCAN relaxed 3 of the potential's forms on the faces.", "lab_check": "Too few measurements could be compared to pass or fail our changes to cohesion in conducting compounds. r²SCAN had the right sign for 0 of 2 guests that mechanical tests find to strengthen NiAl's boundaries, or for 2 of 2 with the guest left where the cut finds it. No other compound was checked.", "doubts": ["Some of these results are doubtful; see the notes after them."], "with_the_guest_in_its_lowest_form_on_or_just_under_either_face": {"form": "in place of Al, 0.3 Å beyond the outermost plane of a face that ends in Al", "r²SCAN": {"site_without_the_guest": {"neighbours": "4 Ir at a mean 2.59 Å and 3 Al at a mean 2.85 Å"}, "guest_off_that_site_A": 0.34, "guest_to_neighbours_A": {"Ir": [2.74, 2.74, 2.74, 2.91], "Al": [3.07, 3.07, 3.07]}, "largest_move_of_the_host_A": 0.05, "guest_Bader_charge_e": 0.59, "change_in_work_function_eV": -0.22, "segregation_energy_eV": -3.74}, "change_in_work_of_separation_eV_per_guest": {"r²SCAN": -1.11, "PBEsol": -1.06, "RPBE": -1.14}, "at_this_coverage": {"r²SCAN": {"J_m2": -0.29, "percent_of_the_clean_work": -8.1}}, "agreement": "The methods agree on the sign. In r²SCAN, PBEsol and RPBE it lowers the work of separation of the boundary. They span 0.08 eV, or 7% of the largest."}, "with_the_guest_left_where_that_cut_finds_it": "the same form", "notes_on_the_results": {"doubts": ["So its faces are metastable, and the value of a guest that disturbs them is unsure by up to about 0.3 eV."]}}, "structure": {"about": "The lowest form at the boundary, relaxed in r²SCAN, in Å, from the guest outwards. The boundary is normal to z.", "cell": [[8.467, 0.0, 0.0], [4.234, 7.333, 0.0], [0.0, 0.0, 28.918]], "atoms": "Sn 0.00 0.00 0.00; Ir 2.13 1.23 -1.32; Ir 2.13 1.23 1.32; Ir -2.13 1.23 1.33; Ir 0.00 -2.46 -1.33; Ir 0.00 -2.46 1.33; Ir -2.13 1.23 -1.33; Ir 0.00 0.00 3.02; Ir 0.00 0.00 -3.02; Al 2.13 -1.23 -2.01; Al 0.00 2.46 2.01; Al 0.00 2.46 -2.01; Al 2.13 -1.23 2.01; Al -2.13 -1.23 2.01; Al -2.14 -1.23 -2.01; Al 2.14 3.66 0.00; Al 4.24 0.02 0.00; Al 2.12 1.22 -3.81; Al 2.12 1.22 3.81; Al -2.12 1.22 3.81; Al 0.00 -2.45 -3.81; Al 0.00 -2.45 3.81; Al -2.12 1.22 -3.81; Ir -4.23 -2.45 1.29; Ir -4.24 -2.44 -1.29; Ir 4.23 0.00 -2.99; Ir 2.12 3.67 2.99; Ir 2.12 -3.67 -2.99; Ir -2.12 3.67 2.99; Ir -4.23 0.00 2.99; Ir -2.12 -3.67 -2.99; Al 4.23 2.44 -1.97; Al 4.23 2.44 1.97; Ir 2.12 -1.22 -4.69; Ir 0.00 2.44 4.69; Ir 0.00 2.45 -4.69; Ir 2.12 -1.23 4.69; Ir -2.12 -1.23 4.69; Ir -2.12 -1.22 -4.69; Al 0.00 0.00 -5.52; Al 0.00 0.00 5.52; Al -4.23 -2.45 3.80; Al -4.24 -2.44 -3.80; Ir 4.23 2.44 -4.68; Ir 4.23 2.44 4.68; Ir 2.11 1.22 -6.40; Ir 2.11 1.22 6.40; Ir -2.12 1.22 6.40; Ir 0.00 -2.45 -6.40; Ir 0.00 -2.45 6.40; Ir -2.12 1.22 -6.40; Al 4.23 0.00 -5.51; Al 2.11 3.67 -5.51; Al 2.12 3.66 5.51; Al -2.12 3.66 5.51; Al -4.24 0.00 5.51; Al 6.33 3.66 0.00; Al 2.11 -1.22 -7.25; Al 0.00 2.44 7.25; Al 0.00 2.44 -7.25; Al 2.11 -1.23 7.25; Al -2.12 -1.23 7.25; Al -2.12 -1.22 -7.25; Ir -4.24 -2.45 6.39; Ir -4.24 -2.45 -6.39; Ir -0.01 0.00 -8.10; Ir 0.00 0.00 8.10; Al 4.23 2.44 -7.25; Al 4.23 2.44 7.25; Ir 4.23 0.00 -8.10; Ir 2.11 3.66 -8.10; Ir 2.11 3.66 8.10; Ir 4.23 0.00 8.10; Al 6.35 3.67 -5.51; Al 2.11 1.22 -8.98; Al 2.11 1.22 8.98; Al -2.12 1.22 8.98; Al -0.01 -2.45 -8.98; Al -2.12 1.22 -8.98; Al 0.00 -2.45 8.98; Ir 2.11 -1.23 -9.81; Ir -0.01 2.44 -9.81; Ir 0.00 2.44 9.81; Ir 2.11 -1.23 9.81; Ir -2.12 -1.23 9.81; Ir -2.12 -1.23 -9.81; Al -4.24 -2.45 8.98; Al -4.24 -2.45 -8.98; Al -0.01 0.00 -10.68; Al -0.01 0.00 10.68; Ir 6.34 3.66 -8.10; Ir 6.35 3.66 8.10; Ir 4.23 2.44 -9.81; Ir 4.23 2.44 9.81; Al 4.23 0.00 -10.68; Al 2.11 3.66 -10.68; Al 2.11 3.66 10.68; Al 4.23 0.00 10.68; Ir 2.11 1.22 -11.50; Ir 2.11 1.22 11.50; Ir -0.01 -2.45 -11.50; Ir -2.12 1.22 -11.50; Ir -2.12 1.22 11.50; Ir -0.01 -2.45 11.50; Ir -4.24 -2.45 -11.50; Ir -4.24 -2.45 11.50; Al -0.01 2.44 12.50; Al 2.11 -1.23 12.50; Al -0.01 2.44 -12.50; Al 2.11 -1.23 -12.50; Al -2.12 -1.23 12.50; Al -2.12 -1.23 -12.50; Al 6.34 3.66 -10.68; Al 6.35 3.66 10.68; Ir -0.01 0.00 -13.17; Ir -0.01 0.00 13.17; Al 4.23 2.44 12.50; Al 4.23 2.44 -12.50; Ir 2.11 3.66 -13.17; Ir 4.23 0.00 -13.17; Ir 2.11 3.66 13.17; Ir 4.23 0.00 13.17; Al 2.11 1.22 -14.46; Al -2.12 1.22 -14.46; Al -0.01 -2.45 -14.46; Ir 6.34 3.66 -13.17; Ir 6.34 3.66 13.17; Al -4.24 -2.45 -14.46"}, "run_times": ["relaxations with the learned potential PET-MAD, which propose the guest's sites, 3 runs (128 atoms): 53 to 56 s each on 16 vCPUs (AMD EPYC, Intel Xeon).", "r²SCAN relaxation, 6 runs (128 atoms): 139 to 527 s each on 8 vCPUs (AMD EPYC, Intel Xeon).", "r²SCAN single point, with a search for lower electronic states, in the DFT code, 2 runs (128 atoms): 34 to 38 s each on one H200.", "r²SCAN single point, with a search for lower electronic states, in the DFT code, 3 runs (128 atoms): 299 to 1,083 s each on 16 vCPUs (AMD EPYC 9755, Intel Xeon).", "PBEsol stresses of the perfect crystal, for its lattice, in the DFT code (2 atoms): 8 s on 16 vCPUs (AMD EPYC).", "PBEsol single point, with a search for lower electronic states, in the DFT code, 2 runs (128 atoms): 90 to 438 s each on 16 vCPUs (AMD EPYC 9755, Intel Xeon).", "PBEsol single point, with a search for lower electronic states, in the DFT code, 2 runs (128 atoms): 16 to 23 s each on one H200.", "RPBE stresses of the perfect crystal, for its lattice, in the DFT code (2 atoms): 8 s on 16 vCPUs (AMD EPYC).", "RPBE single point, with a search for lower electronic states, in the DFT code, 2 runs (128 atoms): 109 to 447 s each on 16 vCPUs (AMD EPYC 9755, Intel Xeon).", "RPBE single point, with a search for lower electronic states, in the DFT code, 2 runs (128 atoms): 22 to 29 s each on one H200.", "PBEsol single point, with a search for lower electronic states, in the DFT code, 2 runs (128 atoms): 19 to 26 s each on one H100.", "RPBE single point, with a search for lower electronic states, in the DFT code, 2 runs (128 atoms): 17 to 24 s each on one H100.", "r²SCAN relaxation, 3 runs (128 atoms): 13 to 20 s each on one H100.", "r²SCAN relaxation, 3 runs (128 atoms): 334 to 407 s each on 16 vCPUs (AMD EPYC 9755, Intel Xeon).", "r²SCAN single point, with a search for lower electronic states, in the DFT code, 2 runs (128 atoms): 57 to 77 s each on one H100."]}